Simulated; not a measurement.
{"material": "amorphous SiO₂/largely crystalline HfO₂ with an oxide layer of 75% Ba and 25% Ta", "family": "dipole layers between amorphous silica and largely crystalline hafnia", "design": {"dopant": "Ta", "codopant": "Ba", "share": 75}, "added_cations_1e14_per_cm2": {"Ba": 5.44, "Ta": 1.81}, "method": "Learned potentials made this structure. NEP89 quenched the two films, and PET-MAD relaxed them, and then, with every mass set to 25 u, melted the middle of the stack at 5000 K, held it at 3200 K for 4.5 ps, cooled it to 1400 K in 9 ps and then to 100 K, and relaxed it. r²SCAN at 500 eV (PAW, Γ point, dipole correction) then relaxed it for up to 12 steps, towards 0.12 eV/Å. Atoms tagged 0 stayed where the potentials put them, and those tagged 2 moved as one body. The undoped stacks' and crystalline oxides' values were calculated beforehand in the DFT code, with the same PAW files. A threshold shift is the vacuum step of a blank, which is the same stack with a layer of HfO₂, less this stack's.", "check_against_measurements": "This method missed its check: for six elements, differences between mean shifts were 0.32 V off, where 0.25 was allowed and predicting no change gives 0.44. That supports a large change's direction, and not its size. The other quantities are unchecked. No measured shift was compared for Ba.", "limits": "There is no silicon channel, gate metal or fixed charge, and the layer was put at the interface by hand. The potentials have no explicit long-range electrostatics. PET-MAD's energies favour large dipoles more than r²SCAN's do, so it probably exaggerates differences between layers. The slab's free faces can set its gap. The melt's height is fixed by an assumed volume for each oxide, which the added thickness mostly repeats.", "note": "This is one small glass. Its step scatters from glass to glass by 0.6 to 1.2 V, depending on the layer, so only the mean of many is a prediction. A state's shares are as the DFT code divides it among the atoms, and another division would give other shares.", "zero_of_the_shifts": "The blank only adds HfO₂ to HfO₂, which should shift nothing, yet its vacuum step lies 0.26 ± 0.05 V from that of the stack with no layer, for an unknown cause. So the zero of these shifts is unsure by about that much, and those from the blank were mostly more negative than the measured ones.", "threshold_shift_of_all_cells_V": {"mean": -1.09, "standard_error": 0.079, "cells": 127, "mean_from_the_stack_with_no_layer": -0.825}, "r2SCAN": {"vacuum_step_hafnia_less_silica_eV": 0.322, "slab_gap_eV": 3.426, "highest_filled_state_shares": {"O": 0.94, "Si": 0.0, "Hf": 0.04, "Ba": 0.03, "Ta": 0.0}, "lowest_empty_state_shares": {"O": 0.64, "Si": 0.1, "Hf": 0.01, "Ba": 0.21, "Ta": 0.04}, "threshold_shift_V": -1.206, "largest_force_left_eV_per_angstrom": 0.079, "dopants": {"Ba": {"effective_coordination_number": 4.81, "oxygen_bond_angstrom": 2.652, "share_of_its_oxygens_on_Si": 0.35, "share_of_its_oxygens_on_Hf": 0.48}, "Ta": {"effective_coordination_number": 3.84, "oxygen_bond_angstrom": 1.85, "share_of_its_oxygens_on_Si": 0.12, "share_of_its_oxygens_on_Hf": 0.38}}, "Si_O_Si_bridges": 46, "oxygens_on_one_Si": 4, "O_O_bonds": 0}, "structure_from_the_learned_potentials": {"cell_angstrom": [10.5, 10.5, 30.0], "elements": "O Si O O O O Si O O O Si O O Si O O Si Si Si O O Si O O O Si Si O Si O O O Si O O Si Si O O Si O Si O Si O O O O Si Si O O Si O O Si O O Si O O O O O O O Si O O O Si O O O Hf O O O O O Hf O O Hf O O Hf O O O Hf O O O Hf O O O Hf O Hf O O O O O O O O O O O Hf O O Hf Hf Hf O O Hf O O Hf Hf Hf Hf Hf Hf Hf O O O Hf Hf Hf O O O O O O Hf O Ba O O O O O Ta O O O Ba Ba Ba O Ta O Ba Ba O", "tags": "0100100010110011011101001011001101001001100010000001001000010111011011111122122211121122122121122121112221121222221121222221212221111111211112121111111111111111111", "positions_angstrom": [[7.891, 5.193, 6.535], [9.294, 1.555, 10.825], [6.822, 0.282, 8.265], [1.609, 0.13, 8.216], [1.944, 1.366, 10.471], [0.536, 1.276, 6.094], [8.693, 3.921, 7.2], [8.406, 7.182, 8.237], [3.322, 8.717, 12.13], [0.491, 7.145, 8.129], [8.321, 5.072, 10.066], [7.839, 1.895, 10.072], [2.058, 3.404, 5.586], [9.74, 7.282, 9.175], [9.6, 6.101, 10.27], [7.169, 9.0, 10.107], [4.563, 2.6, 8.474], [2.241, 7.49, 11.855], [3.42, 4.71, 11.451], [6.885, 5.742, 9.659], [5.439, 8.671, 7.969], [8.517, 9.131, 11.012], [3.94, 5.146, 5.447], [1.858, 6.798, 5.856], [2.895, 4.948, 9.916], [4.308, 0.776, 6.145], [5.765, 6.007, 10.762], [0.942, 7.613, 12.707], [6.03, 9.64, 9.119], [7.02, 7.79, 6.062], [5.765, 9.339, 12.748], [3.992, 0.816, 12.176], [7.302, 1.797, 8.531], [9.733, 8.622, 10.07], [4.41, 7.724, 5.701], [0.564, 7.515, 6.533], [6.703, 7.99, 12.971], [9.622, 7.086, 5.905], [4.414, 2.258, 5.397], [3.24, 1.912, 11.215], [8.916, 0.102, 11.481], [1.221, 1.483, 9.018], [6.127, 2.892, 8.572], [3.434, 6.524, 6.183], [5.058, 4.644, 11.365], [3.928, 3.719, 7.52], [5.436, 10.142, 5.788], [4.317, 1.161, 7.737], [8.194, 6.815, 6.656], [3.628, 3.622, 5.931], [8.135, 2.38, 7.247], [2.918, 5.988, 12.299], [0.884, 2.815, 6.515], [3.536, 6.479, 7.793], [10.176, 1.446, 9.458], [1.424, 10.497, 6.594], [8.848, 4.271, 8.76], [2.868, 0.084, 5.857], [5.616, 8.594, 6.352], [8.05, 4.532, 11.52], [0.703, 9.109, 6.275], [6.157, 6.774, 12.104], [2.927, 3.28, 12.058], [4.866, 9.97, 10.215], [10.112, 3.799, 6.426], [4.197, 2.416, 10.025], [3.22, 6.47, 9.368], [1.507, 2.741, 8.031], [4.637, 6.895, 10.049], [8.196, 8.339, 12.422], [4.486, 9.766, 11.792], [2.16, 7.406, 10.186], [3.089, 8.74, 20.623], [6.62, 8.809, 20.762], [10.11, 0.705, 23.074], [8.362, 10.089, 22.787], [10.124, 0.943, 20.972], [6.61, 9.767, 24.599], [8.361, 7.365, 22.595], [8.357, 2.116, 22.588], [9.932, 5.044, 19.274], [4.768, 1.158, 18.988], [10.223, 3.48, 20.497], [4.859, 8.62, 24.176], [5.506, 4.08, 14.562], [6.561, 3.572, 20.703], [1.358, 8.621, 24.18], [1.358, 4.843, 22.79], [1.306, 1.021, 18.938], [4.859, 10.09, 22.784], [8.358, 3.366, 24.174], [1.309, 6.005, 18.991], [8.36, 4.84, 22.787], [2.919, 4.956, 17.07], [8.315, 7.726, 20.5], [3.11, 2.074, 24.543], [3.114, 7.325, 24.552], [6.661, 6.238, 20.892], [6.609, 5.954, 23.078], [3.094, 1.006, 20.94], [10.158, 10.176, 19.076], [3.119, 6.216, 20.895], [4.857, 4.842, 22.788], [6.606, 7.326, 24.547], [6.608, 2.074, 24.541], [4.912, 6.385, 18.971], [8.245, 3.813, 18.893], [4.855, 7.367, 22.592], [1.409, 8.894, 18.752], [4.857, 2.116, 22.587], [10.106, 2.073, 24.546], [1.358, 10.091, 22.787], [3.109, 0.705, 23.072], [1.356, 7.369, 22.597], [8.395, 6.393, 18.903], [8.324, 2.406, 20.484], [8.36, 8.619, 24.178], [3.303, 5.149, 19.081], [3.108, 9.767, 24.6], [1.356, 2.118, 22.59], [4.858, 3.366, 24.173], [10.111, 9.766, 24.603], [10.106, 7.324, 24.556], [1.388, 7.583, 20.413], [10.108, 5.956, 23.081], [1.336, 2.172, 20.539], [1.357, 3.369, 24.176], [6.611, 0.703, 23.072], [3.108, 5.957, 23.08], [6.586, 10.375, 19.029], [10.144, 8.716, 20.577], [2.885, 3.497, 20.208], [6.613, 1.056, 20.833], [6.598, 5.045, 19.188], [4.897, 7.766, 20.476], [4.821, 2.457, 20.457], [6.608, 4.515, 24.601], [10.075, 6.219, 20.961], [8.546, 1.119, 18.999], [0.071, 4.02, 17.581], [4.944, 3.83, 18.802], [10.108, 4.514, 24.603], [3.125, 10.212, 19.029], [3.107, 4.515, 24.603], [8.895, 2.018, 16.678], [6.712, 0.481, 17.129], [10.01, 10.12, 17.024], [8.268, 9.077, 18.888], [3.168, 10.467, 17.065], [4.934, 9.126, 18.895], [1.14, 5.03, 16.419], [8.233, 4.582, 14.615], [9.641, 2.497, 12.022], [0.336, 6.683, 16.105], [4.617, 1.995, 16.617], [1.555, 9.03, 15.936], [6.83, 2.768, 12.552], [6.748, 7.322, 14.474], [6.674, 5.357, 15.118], [6.694, 5.368, 16.945], [8.447, 8.068, 16.643], [10.33, 5.062, 12.88], [1.063, 4.08, 14.896]]}, "structure_after_r2SCAN": {"cell_angstrom": [10.5, 10.5, 30.0], "elements": "O Si O O O O Si O O O Si O O Si O O Si Si Si O O Si O O O Si Si O Si O O O Si O O Si Si O O Si O Si O Si O O O O Si Si O O Si O O Si O O Si O O O O O O O Si O O O Si O O O Hf O O O O O Hf O O Hf O O Hf O O O Hf O O O Hf O O O Hf O Hf O O O O O O O O O O O Hf O O Hf Hf Hf O O Hf O O Hf Hf Hf Hf Hf Hf Hf O O O Hf Hf Hf O O O O O O Hf O Ba O O O O O Ta O O O Ba Ba Ba O Ta O Ba Ba O", "tags": "0100100010110011011101001011001101001001100010000001001000010111011011111122122211121122122121122121112221121222221121222221212221111111211112121111111111111111111", "positions_angstrom": [[7.891, 5.193, 6.535], [9.307, 1.608, 10.78], [6.822, 0.282, 8.265], [1.609, 0.13, 8.216], [1.921, 1.42, 10.479], [0.536, 1.276, 6.094], [8.693, 3.921, 7.2], [8.406, 7.182, 8.237], [3.318, 8.778, 12.101], [0.491, 7.145, 8.129], [8.324, 5.073, 10.067], [7.836, 1.927, 10.064], [2.058, 3.404, 5.586], [9.74, 7.282, 9.175], [9.605, 6.104, 10.259], [7.179, 9.033, 10.103], [4.563, 2.6, 8.474], [2.231, 7.567, 11.78], [3.43, 4.78, 11.478], [6.894, 5.756, 9.675], [5.439, 8.671, 7.969], [8.557, 9.193, 10.969], [3.94, 5.146, 5.447], [1.858, 6.798, 5.856], [2.925, 4.995, 9.931], [4.308, 0.776, 6.145], [5.796, 6.041, 10.801], [0.859, 7.687, 12.492], [6.03, 9.64, 9.119], [7.02, 7.79, 6.062], [5.776, 9.441, 12.672], [3.968, 0.87, 12.15], [7.302, 1.797, 8.531], [9.741, 8.654, 10.011], [4.41, 7.724, 5.701], [0.564, 7.515, 6.533], [6.739, 8.126, 12.917], [9.622, 7.086, 5.905], [4.414, 2.258, 5.397], [3.219, 1.982, 11.214], [8.965, 0.156, 11.448], [1.221, 1.483, 9.018], [6.127, 2.892, 8.572], [3.434, 6.524, 6.183], [5.068, 4.699, 11.413], [3.928, 3.719, 7.52], [5.436, 10.142, 5.788], [4.317, 1.161, 7.737], [8.194, 6.815, 6.656], [3.628, 3.622, 5.931], [8.135, 2.38, 7.247], [2.911, 6.083, 12.276], [0.884, 2.815, 6.515], [3.536, 6.479, 7.793], [10.164, 1.447, 9.4], [1.424, 10.497, 6.594], [8.848, 4.271, 8.76], [2.868, 0.084, 5.857], [5.616, 8.594, 6.352], [8.049, 4.551, 11.521], [0.703, 9.109, 6.275], [6.206, 6.84, 12.126], [2.921, 3.344, 12.066], [4.85, 10.01, 10.177], [10.112, 3.799, 6.426], [4.165, 2.462, 10.012], [3.27, 6.504, 9.37], [1.507, 2.741, 8.031], [4.685, 6.926, 10.051], [8.238, 8.418, 12.371], [4.467, 9.834, 11.755], [2.219, 7.487, 10.114], [3.244, 9.457, 20.493], [6.77, 9.546, 20.633], [10.263, 1.449, 22.948], [8.516, 10.833, 22.661], [10.268, 1.666, 20.841], [6.764, 10.511, 24.472], [8.514, 8.109, 22.468], [8.511, 2.86, 22.461], [10.089, 5.75, 19.171], [4.904, 1.863, 18.887], [10.391, 4.2, 20.385], [5.012, 9.364, 24.05], [5.577, 4.43, 14.492], [6.721, 4.291, 20.618], [1.512, 9.365, 24.053], [1.512, 5.587, 22.663], [1.442, 1.727, 18.811], [5.012, 10.834, 22.658], [8.512, 4.11, 24.047], [1.468, 6.713, 18.832], [8.513, 5.584, 22.661], [3.112, 5.602, 16.96], [8.448, 8.445, 20.364], [3.264, 2.818, 24.417], [3.267, 8.069, 24.426], [6.818, 6.975, 20.771], [6.763, 6.698, 22.952], [3.239, 1.725, 20.813], [10.301, 10.877, 18.944], [3.271, 6.942, 20.758], [5.01, 5.586, 22.662], [6.759, 8.07, 24.42], [6.762, 2.818, 24.415], [5.09, 7.083, 18.836], [8.418, 4.502, 18.809], [5.009, 8.111, 22.466], [1.568, 9.592, 18.618], [5.01, 2.86, 22.461], [10.259, 2.817, 24.42], [1.512, 10.835, 22.66], [3.262, 1.449, 22.946], [1.509, 8.113, 22.471], [8.531, 7.08, 18.758], [8.493, 3.104, 20.375], [8.514, 9.363, 24.052], [3.464, 5.861, 18.982], [3.261, 10.511, 24.473], [1.509, 2.862, 22.463], [5.011, 4.11, 24.047], [10.264, 10.51, 24.476], [10.26, 8.068, 24.429], [1.539, 8.296, 20.281], [10.262, 6.7, 22.955], [1.482, 2.885, 20.418], [1.511, 4.113, 24.049], [6.764, 1.447, 22.945], [3.261, 6.701, 22.954], [6.729, 11.118, 18.875], [10.285, 9.432, 20.426], [3.016, 4.207, 20.074], [6.76, 1.786, 20.689], [6.754, 5.713, 19.119], [5.063, 8.484, 20.342], [4.97, 3.164, 20.357], [6.762, 5.259, 24.475], [10.236, 6.95, 20.821], [8.695, 1.8, 18.887], [0.232, 4.699, 17.493], [5.089, 4.53, 18.731], [10.262, 5.258, 24.477], [3.285, 10.929, 18.938], [3.26, 5.259, 24.477], [9.03, 2.74, 16.615], [6.823, 1.301, 16.996], [10.146, 10.779, 16.895], [8.386, 9.768, 18.726], [3.306, 11.197, 16.969], [5.091, 9.834, 18.754], [1.321, 5.686, 16.344], [8.305, 4.76, 14.537], [9.729, 2.578, 11.928], [0.49, 7.314, 15.98], [4.609, 2.823, 16.582], [1.722, 9.718, 15.934], [6.944, 2.883, 12.77], [6.824, 7.609, 14.453], [6.798, 5.668, 15.037], [6.835, 5.736, 16.842], [8.615, 8.657, 16.541], [10.377, 5.222, 12.845], [1.247, 4.642, 14.869]]}, "run_times": ["melt and quench of 2 cells with the learned potential PET-MAD, 64 runs (163 atoms): 2,052 to 5,131 s each on 4 vCPUs (AMD EPYC, Intel Xeon).", "r²SCAN relaxation, 128 runs (163 atoms): 124 to 1,197 s each on 16 vCPUs (AMD EPYC, Intel Xeon).", "HSE06 single point, 4 runs (163 atoms): 412 to 1,347 s each on 16 vCPUs (AMD EPYC, Intel Xeon)."]}